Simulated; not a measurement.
{"formula": "BeCdSn2As4", "space_group": "I-42m", "property": "Raman spectrum", "method": {"name": "harmonic modes at Γ, from force constants by displacements in r²SCAN+rVV10, and Born charges and Raman tensors by perturbation theory in r²SCAN, with Placzek's formula for a powder's areas at 532 nm and 300 K, off resonance", "program": "The DFT code, with our own scripts for the modes, their symmetries and their areas", "known_error": "In our tests on 40 insulators, half of 110 measured Raman lines were met within 1.4%, and nine in ten within 7%."}, "notes": ["Strongest means of largest area. Widths aren't calculated, and a narrow line may stand taller.", "Only a few kinds of bond are examined in naming a mode's motion, so it may also stretch others.", "Polar modes are given at their transverse frequencies, with only the Raman area that is scattered within about 15 cm⁻¹ of those. Their longitudinal and oblique waves scatter at other frequencies, and are left out of the lines, the total and the shares.", "The values leave out spin–orbit coupling.", "The remaining notes are on the crystal's structure and ground state.", "With spin–orbit coupling a gap in r²SCAN+rVV10 is usually too narrow, so it needn't be nearer the real one than the gap without."], "caution": "Some of these results are doubtful; see the notes after them.", "values": {"lines_allowed_by_symmetry": 14, "strongest_line_cm-1": null, "strongest_line_percent_of_area": null, "strongest_line_efficiency_1e-9_per_cm_per_sr": null, "total_efficiency_1e-9_per_cm_per_sr": null, "lines": [{"frequency_cm-1": 58, "symmetry": "E", "area_percent_of_strongest": null, "kinetic_energy_and_motion": "Cd 39%, As 35%, Sn 26%"}, {"frequency_cm-1": 78, "symmetry": "B1", "area_percent_of_strongest": null, "kinetic_energy_and_motion": "Sn 71%, As 29%"}, {"frequency_cm-1": 80, "symmetry": "B2", "area_percent_of_strongest": null, "kinetic_energy_and_motion": "Cd 66%, As 25%"}, {"frequency_cm-1": 107, "symmetry": "E", "area_percent_of_strongest": null, "kinetic_energy_and_motion": "Sn 53%, As 44%"}, {"frequency_cm-1": 181, "symmetry": "E", "area_percent_of_strongest": null, "kinetic_energy_and_motion": "As 39%, Cd 31%, Sn 26%; stretches Cd–As"}, {"frequency_cm-1": 188, "symmetry": "A1", "area_percent_of_strongest": null, "kinetic_energy_and_motion": "As 100%; bends BeAs₄ groups"}, {"frequency_cm-1": 201, "symmetry": "B2", "area_percent_of_strongest": null, "kinetic_energy_and_motion": "As 81%, Cd 17%; bends BeAs₄ groups"}, {"frequency_cm-1": 204, "symmetry": "A1", "area_percent_of_strongest": null, "kinetic_energy_and_motion": "As 100%; stretches Be–As symmetrically"}, {"frequency_cm-1": 210, "symmetry": "E", "area_percent_of_strongest": null, "kinetic_energy_and_motion": "As 64%, Sn 24%; stretches Sn–As and Cd–As"}, {"frequency_cm-1": 221, "symmetry": "E", "area_percent_of_strongest": null, "kinetic_energy_and_motion": "As 65%, Sn 35%; stretches Sn–As"}, {"frequency_cm-1": 231, "symmetry": "B2", "area_percent_of_strongest": null, "kinetic_energy_and_motion": "Sn 57%, As 42%; stretches Sn–As"}, {"frequency_cm-1": 234, "symmetry": "B1", "area_percent_of_strongest": null, "kinetic_energy_and_motion": "As 71%, Sn 29%; bends BeAs₄ groups"}, {"frequency_cm-1": 465, "symmetry": "B2", "area_percent_of_strongest": null, "kinetic_energy_and_motion": "Be 93%; stretches Be–As antisymmetrically"}, {"frequency_cm-1": 494, "symmetry": "E", "area_percent_of_strongest": null, "kinetic_energy_and_motion": "Be 93%; stretches Be–As antisymmetrically"}], "optical_modes_by_where_symmetry_allows_them": {"Raman": "2A1 + 2B1", "Raman and infrared": "4B2 + 6E", "neither Raman nor infrared": "A2"}, "mean_electronic_permittivity": 13.7}, "structure": {"cell": {"a": 5.879, "c": 11.437}, "sites": [["Be", "2a", 0, 0, 0], ["Cd", "2b", 0, 0, 0.5], ["Sn", "4d", 0, 0.5, 0.25], ["As", "8i", 0.2242, 0.2242, 0.1113]], "relaxed_in": "r²SCAN+rVV10", "starting_structure": "a calculated one from the Alexandria database"}, "ground_state": {"method": "r²SCAN+rVV10", "program": "dft", "energy_above_hull_meV_per_atom": 10, "magnetic_order": "none"}, "notes_on_the_results": {"notes": ["In r²SCAN+rVV10 the least direct gap is only 0.33 eV, under our limit of 0.7 eV, below which a response of third order depends strongly on the gap, and may not be converged. So the lines' areas are unsettled, and nothing that rests on them counts as a value.", "By the unsettled areas, the line of largest area, at 221 cm⁻¹ and of symmetry E, has an efficiency of 43645 × 10⁻⁹ per cm and steradian, and 26% of the area of all the transverse lines. Together, they have 167452 × 10⁻⁹ per cm and steradian.", "The line at 465 cm⁻¹ is 69% as strong as the strongest, so the calculation's error could make them change places.", "With a least direct gap of only 0.33 eV in r²SCAN+rVV10, the Raman strengths are rough, and in our test a gap of 1.2 eV gave ZnO the wrong strongest line. They grow fast as a gap narrows, so any error in the gap shows in them, and a laser of 2.33 eV that is near the real gap, or above it, gives other strengths, by resonance.", "A separate calculation of its harmonic spectrum, by frozen waves, found no imaginary mode at its own wavevectors.", "The remaining notes are on the crystal's structure and ground state.", "In r²SCAN+rVV10, a gap as narrow as this crystal's is often half the real one, or less."]}, "run_times": {"this_property": ["r²SCAN+rVV10 finite-difference Γ-point phonons with their ground state (8 atoms, 200 k-points): 65 s on 16 vCPUs (AMD EPYC).", "r²SCAN DFPT permittivity and Born charges with their ground state (8 atoms, 200 k-points, further k-points of its own for the field's response): 82 s on 16 vCPUs (AMD EPYC).", "r²SCAN DFPT Raman tensors and χ⁽²⁾ with their ground state (8 atoms, 4×4×4 k-mesh, 9×9×9 k-mesh for the density and further k-points of its own for the field's response): 12 min on 16 vCPUs (AMD EPYC).", "Together these used 4.0 vCPU-hours."]}}